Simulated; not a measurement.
{"step": "Al(CH3CH(CH2)CH3)Cl2* → Al(CH3CH(CH2)CH3)Cl* + Cl*", "abbreviations": {"CH3CH(CH2)CH3": "isobutyl, C4H9"}, "face": "Al₃Sc(111)", "about": "Part of a network of reactions for the thermal atomic layer deposition of Al3Sc on itself. The slab was cut from the crystal at rev-vdW-DF2's lattice (a = 4.094 Å), and is 7.3 Å thick, with its lowest 50% of atoms held and Al and Sc outermost. In rev-vdW-DF2 it had the lowest surface energy of 9 endings of 5 low-index faces that aren't polar, each in its smallest cell, at chemical potentials midway between those of the film's equilibria with its two neighbouring solids. In rev-vdW-DF2's tests of this slab with Cl, CO and an adatom, a finer k-mesh than the energies' moved an energy of adsorption by up to 0.03 eV (2.3%), a wider cell (where the site was the same) by 0.04 eV (2.8%), and more held layers by 0.11 eV (7.6%), where the percentages are of those energies' mean size.", "method": "Plane-wave PAW DFT in our DFT code. rev-vdW-DF2 made the structures and vibrations, from starts that learned potentials proposed, and r²SCAN+rVV10, optB88-vdW and RPBE are single points on those structures. optB88-vdW is close kin to rev-vdW-DF2, so their agreement shows little, and RPBE has no dispersion, so it binds large fragments too weakly. A star marks what is adsorbed. Each fragment is alone in its cell on a clean face, where a film that grows is crowded and rough. Energies are electronic, with no zero-point energy unless they say so. The slab is Al48Sc16, with its lowest 32 atoms held, in a cell of 1.16 nm² by 25 Å, with a dipole correction. Its k-mesh is 2×2 shifted for structures and 3×3 shifted for energies, which are extrapolated from a Gaussian smearing of 0.2 eV. Each energy had a search for lower electronic states. rev-vdW-DF2's also tested for a magnet, and the other methods have spin only where it found one. Wavenumbers are with the slab held still, so by the reduced mass the stretch of a bond to one of its atoms is too low, by up to about half where that atom is much the lighter. Reactants and products are each at their lowest found, and apart, from runs that aren't among those timed here. Free molecules and solids were relaxed in rev-vdW-DF2 too, in cells and meshes of their own, and each method has one cutoff for them and the slab. Atoms count as bonded within 1.22 times the sum of their covalent radii plus 0.1 Å, and hollows of different stacking aren't told apart.", "search": "The learned potential PET-MAD began 18 scans and 40 guesses with the bonds half made, and refined the lowest, which it also tried at 24 other places. Another learned potential climbed from 32 copies of the lowest tops. DFT tried 3 of the lowest paths, and a lower one may exist. Moves between sites and conformers are taken to be faster than the step. One calculator jumped between all these structures, which is the likely cause of any warning on its trajectory's energy.", "known_errors": ["Against 15 barriers of small molecules on Ru, Rh, Ir and NiAl, derived from measurements (three are those of functionals that match molecular beams, one of them RPBE), the mean absolute error was 0.41 eV (46% of the mean size) in rev-vdW-DF2, 0.50 (55%) in r²SCAN+rVV10, 0.35 (39%) in optB88-vdW and 0.16 (18%) in RPBE. On average rev-vdW-DF2 put the 7 from the gas 0.56 eV (77%) too low, the 5 splittings on the surface 0.29 eV (31%) too low and the 3 recombinations 0.28 eV (22%) too high. In rev-vdW-DF2, 29 differences between them of over 0.2 eV (0.87 on average) were 58% off, and 86% had the right sign. So rev-vdW-DF2 missed our pass mark (0.2 eV and 25%, with differences under 50% off and 85% right in sign). RPBE met it. Trends between faces are barely tested. No measured case had a halogen, a precursor or a large ligand, or was on Mo or a silicide.", "In all 26 whole reactions that were checked against tabulated enthalpies (of metal halides, carbonyls and RuO₄), all four methods put the way from the gaseous precursor to the film too far uphill, by a mean 1.6 to 1.9 eV a molecule (47% to 57% of the mean size). Their spread doesn't show this error, and how it's shared among the steps is unknown.", "A random 162 steps were searched again on PET-MAD alone, about three times as hard and from another seed. In rev-vdW-DF2 its top was over 0.1 eV lower (about 14% of a typical barrier) in 24, and that much higher in 11. Only 10 of the lower ones were converged saddles that lead to the products, and those were at most 0.5 eV lower.", "As a test of the program alone, VASP made r²SCAN+rVV10 single points on the same structures for 1099 steps of smaller fragments without spin. Its barriers differed from our DFT code's by a mean 0.004 eV (0.6% of their mean size), and by at most 0.03."], "outcome": "The top is a saddle that was converged on DFT's forces, with a negative curvature along its mode. DFT relaxations from its two sides gave the structures before and after it. Those could stop at 0.05 eV/Å, so either may be a shelf and no true minimum.", "top_above_the_reactants_eV": {"rev-vdW-DF2": 0.06, "r²SCAN+rVV10": 0.11, "optB88-vdW": 0.05, "RPBE": 0.08, "range": "0.06 eV, of values near zero (0.06 eV without RPBE)"}, "top_above_the_free_molecule_eV": {"rev-vdW-DF2": -1.86, "r²SCAN+rVV10": -1.87, "optB88-vdW": -1.93, "RPBE": -0.54, "range": "1.39 eV, 90% of their mean size (0.07 eV without RPBE)", "signs": "agree"}, "reaction_energy_eV": {"rev-vdW-DF2": -0.2, "r²SCAN+rVV10": -0.22, "optB88-vdW": -0.18, "RPBE": -0.26, "range": "0.08 eV, 37% of their mean size (0.04 eV without RPBE)", "signs": "agree"}, "rates": {"about": "By transition-state theory, at kT/h over the highest in free energy of the top and the two sides, with no tunnelling, diffusion or count of equivalent paths. Where two fragments meet, a constant is per site, and is to be multiplied by both coverages. The adsorbate's atoms vibrate harmonically on a rigid slab, with imaginary modes and those under 50 cm⁻¹ raised to that, which understates the entropy of what is loosely bound.", "°C": [200, 300, 400], "forward": {"rev-vdW-DF2_zero_point_change_to_the_top_eV": -0.01, "rev-vdW-DF2_prefactor_over_the_top_at_300_°C_per_s": "2.7e+12", "log10_rate_constant_per_s": {"rev-vdW-DF2": [11.9, 12.0, 12.1], "r²SCAN+rVV10": [11.3, 11.5, 11.7], "optB88-vdW": [12.0, 12.1, 12.1], "RPBE": [11.7, 11.8, 11.9], "range": [0.7, 0.6, 0.4], "range_without_RPBE": [0.7, 0.6, 0.4]}}, "backward": {"rev-vdW-DF2_zero_point_change_to_the_top_eV": 0.0, "rev-vdW-DF2_prefactor_over_the_top_at_300_°C_per_s": "2.3e+12", "log10_rate_constant_per_s": {"rev-vdW-DF2": [9.6, 10.1, 10.5], "r²SCAN+rVV10": [8.9, 9.5, 9.9], "optB88-vdW": [9.9, 10.4, 10.7], "RPBE": [8.8, 9.4, 9.9], "range": [1.1, 1.0, 0.8], "range_without_RPBE": [1.0, 0.9, 0.8]}}, "from_the_gas": {"about": "Of an ideal gas that is trapped at every collision, and then either leaves or takes this step, on 15 sites a nm².", "collisions_per_site_and_s_at_10_Pa": [6500.0, 5900.0, 5400.0], "log10_chance_per_collision": {"rev-vdW-DF2": [0.0, 0.0, 0.0], "r²SCAN+rVV10": [0.0, 0.0, 0.0], "optB88-vdW": [0.0, 0.0, 0.0], "RPBE": [-0.5, -1.2, -1.7], "range": [0.5, 1.2, 1.7], "range_without_RPBE": [0.0, 0.0, 0.0]}}}, "in_rev-vdW-DF2": {"apart": {"Al(CH3CH(CH2)CH3)Cl2*": "Al to 2 Al and 1 Sc; Cl to 1 Al and 1 Sc; Cl to 1 Sc", "Al(CH3CH(CH2)CH3)Cl*": "Al to 2 Al and 1 Sc; Cl to 1 Sc", "Cl*": "Cl to 1 Al and 1 Sc"}, "along_the_path": {"before": {"eV_against_the_top_on_the_structures_mesh": -0.07, "parting_Al1–Cl16_Å": 2.44, "bonded": "Al to 2 Al and 1 Sc; Cl to 1 Sc; Cl to 1 Al and 1 Sc"}, "top": {"eV_against_the_top_on_the_structures_mesh": 0.0, "parting_Al1–Cl16_Å": 3.15, "bonded": "Al to 2 Al and 1 Sc; Cl to 1 Sc (×2)"}, "after": {"eV_against_the_top_on_the_structures_mesh": -0.28, "parting_Al1–Cl16_Å": 4.96, "bonded": "Al to 2 Al and 1 Sc; Cl to 1 Sc; Cl to 1 Al and 1 Sc"}}, "at_the_top": {"bonds_to_the_slab_Å": {"Al1–Al(s)": [2.64, 2.85], "Al1–Sc(s)": [2.99], "Cl15–Sc(s)": [2.66], "Cl16–Sc(s)": [2.44]}, "own_bonds_Å": {"Al1–C2": 1.98, "C2–C5": 1.54, "C5–C7": 1.53, "C5–C11": 1.53, "Al1–Cl15": 2.25}, "bader_charge_e": -1.04, "bader_charges_e": {"Al1": 1.22, "C2": -0.67, "C5": 0.09, "C7": 0.03, "C11": -0.02, "Cl15": -0.83, "Cl16": -0.71}, "work_function_eV": {"clean": 4.43, "with_it": 4.44}, "d_band_centre_of_the_bonded_atoms_when_clean_eV": 1.95, "largest_move_of_a_slab_atom_Å": 0.22, "wavenumbers_cm-1": "40i 39 54 59 67 71 98 110 131 151 175 194 233 250 292 337 362 384 418 626 627 805 876 934 939 998 1048 1138 1148 1178 1293 1304 1317 1358 1381 1422 1439 1443 1461 2794 2873 2904 2926 2934 2950 2975 2990 3006", "structure_Å": "Al1 0.00 0.00 2.11; C2 -0.51 -1.05 3.71; H3 0.38 -1.01 4.37; H4 -1.31 -0.49 4.23; C5 -0.94 -2.52 3.50; H6 -0.28 -2.98 2.75; C7 -0.81 -3.34 4.78; H8 -1.44 -2.91 5.58; H9 -1.12 -4.38 4.62; H10 0.23 -3.34 5.14; C11 -2.37 -2.61 2.96; H12 -3.11 -2.27 3.71; H13 -2.51 -1.93 2.09; H14 -2.64 -3.65 2.69; Cl15 0.27 2.16 2.68; Cl16 2.40 -2.03 2.22; Sc(s) 0.22 2.13 0.01; Al(s) -1.31 -0.37 -0.15; Al(s) 1.71 -0.27 -0.16; Sc(s) 3.08 -2.84 0.02"}}, "notes": ["No barrier was sought between the gas and its adsorbed state."], "run_times": ["a search for a fragment's poses with the learned potential PET-MAD (80 atoms): 604 s on 16 vCPUs (AMD EPYC).", "a search for a step's saddles with the learned potential PET-MAD (80 atoms): 550 s on 16 vCPUs (AMD EPYC).", "rev-vdW-DF2 search for a saddle and its ends in our DFT code, with the learned potential PET-MAD choosing the steps, 2 runs (80 atoms): 142 to 486 s each on 16 vCPUs (AMD EPYC).", "rev-vdW-DF2 relaxation of a slab in our DFT code (64 atoms): 17 s on 16 vCPUs (AMD EPYC).", "rev-vdW-DF2 single point on a slab in our DFT code, with a search for lower electronic states, 3 runs (64 to 80 atoms): 14 to 505 s each on 16 vCPUs (AMD EPYC, Intel Xeon).", "r²SCAN+rVV10 single point on a slab in our DFT code, with a search for lower electronic states, 2 runs (64 to 80 atoms): 59 to 227 s each on 16 vCPUs (AMD EPYC, Intel Xeon).", "optB88-vdW single point on a slab in our DFT code, with a search for lower electronic states, 2 runs (64 to 80 atoms): 23 to 32 s each on 16 vCPUs (AMD EPYC).", "RPBE single point on a slab in our DFT code, with a search for lower electronic states, 2 runs (64 to 80 atoms): 12 to 48 s each on 16 vCPUs (AMD EPYC, Intel Xeon).", "searches for saddles and their ends with a learned potential, and not DFT (80 atoms): 20 s on one shared H100.", "rev-vdW-DF2 force constants of an adsorbate by finite differences in our DFT code, 3 runs (80 atoms): 302 to 839 s each on 16 vCPUs (AMD EPYC, Intel Xeon)."]}